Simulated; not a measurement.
{"formula": "GeAsSe", "space_group": "Pnna", "property": "point defect", "of": {"defect": "I on Se's site"}, "method": {"name": "DD-RSH-CAM supercell at one k-point, with the atoms relaxed from where r²SCAN+rVV10 left them after a search in PBEsol, and corrected for its size, with r²SCAN+rVV10's changes of energy in a larger supercell of 96 atoms", "program": "VASP 6.6.1, with our DFT code for the band gap and the permittivities, and pydefect 0.10.1 for the correction", "known_error": "Seventeen donors' levels were 0.19 eV from measured ones on average, but the six deeper than 0.1 eV were 0.4 off and the worst 1.7; those tests had no larger supercell and no relaxation in the hybrid."}, "notes": ["Charges from +1 to −1 were calculated, in a supercell of 48 atoms whose images lie 10.2 Å apart. There, at one mean-value k-point, away from Γ, VASP relaxed ten defect structures with PBEsol, and then, with r²SCAN+rVV10, the best at each charge that the defect held. A relaxation stops, often at its first step in the second functional, once it is predicted to gain under 4 meV more in the first or 8 meV in the second, and that gain is counted. One that runs out of steps may have up to 50 meV left. The size correction (after Kumagai and Oba) uses a static permittivity of 7.4 to 12.9 by axis.", "Only the nearest neighbours are listed, so longer bonds may be left out.", "The remaining notes are on the crystal's structure and ground state.", "The gap in r²SCAN+rVV10 is typically 20 to 30% too narrow, by our tests."], "values": {"host_band_gap_eV": 2.56, "stable_charges": [1, -1], "further_charges_may_be_stable": true, "transition_levels": [{"charges": "+1/-1", "above_valence_band_eV": 1.8, "below_conduction_band_eV": 0.76}]}, "structure": {"cell": {"a": 5.085, "b": 10.188, "c": 11.907}, "sites": [["Ge", "4c", 0.25, 0, 0.2343], ["Ge", "4d", 0.7052, 0.25, 0.25], ["As", "8e", 0.0785, 0.5855, 0.8688], ["Se", "8e", 0.0716, 0.6566, 0.39]], "relaxed_in": "r²SCAN+rVV10", "starting_structure": "a measured one from the Crystallography Open Database"}, "ground_state": {"method": "r²SCAN+rVV10", "program": "our DFT code", "energy_above_hull_meV_per_atom": 0, "magnetic_order": "none"}, "notes_on_the_results": {"notes": ["VASP then relaxed the perfect cell and three of the defect's structures in DD-RSH-CAM, on the same lattice but without dispersion forces. The perfect cell's atoms moved by up to 0.05 Å, which gained 0.23 eV, and the defect's structures were given the same moves beforehand. The valence-band top is the perfect cell's highest level, moved by r²SCAN's step from its k-point to the true top. The gap of 2.56 eV is DD-RSH-CAM's by our DFT code on r²SCAN's structure, plus the 0.11 eV by which relaxing widened it at the cell's k-point. DD-RSH-CAM's share of exact exchange falls from 100% at short range to 12% at long range, which is the inverse of the crystal's electronic permittivity, and is half way between at 0.4 Å.", "With r²SCAN+rVV10, VASP also relaxed the states that are stable or nearly so in a larger supercell, of 96 atoms whose images lie 14.4 Å apart, and corrected them likewise. That changed their energies by 0.00 eV at +1, +0.03 eV at 0 and +0.08 eV at −1. DD-RSH-CAM wasn't run in that cell, and its energies at those charges are given the same changes.", "As the Fermi level rises through the gap, the defect's charge goes from +1 to −1. (+1/−1) lies 1.80 eV above the valence-band top and 0.76 eV below the conduction-band bottom. It takes more than one electron at once, but there the charge 0 lies 0.08 eV higher, so near that a negative U isn't shown.", "Counting from the valence-band top, the study from r²SCAN+rVV10's energies, in HSE06's gap of 2.3 eV, has (+1/−1) at 1.54 eV. That puts (+1/−1) 0.72 eV below HSE06's conduction-band bottom.", "At a charge of +1, it has 2 Ge at 2.61 to 2.68 Å, where Se had 2 Ge at 2.35 Å. At a charge of −1, it has 1 Ge at 2.53 Å, where Se had 2 Ge at 2.35 Å, and one Ge atom has moved 1.6 Å away from the defect's site.", "The defect's own relaxation in DD-RSH-CAM gained 0.01 eV at +1, 0.01 eV at 0 and 0.02 eV at −1.", "The following capture's numbers are only for information, and aren't settled, since one of its two states isn't counted as stable. At a charge of −1 the defect can capture a hole from the valence-band top, which frees 1.71 eV. The atoms then move, by 4.6 amu^½ Å in mass-weighted distance, and give 0.33 eV to phonons, so the emission peaks at 1.38 eV. Of that relaxation, 0.04 eV is the correction for the cell's size, mostly for the ions' polarisation beyond it. The motion and its forces are only those within the cell. By the forces that set off that motion, the phonons' mean energy is 17 meV, and so the Huang–Rhys factor is 20. That makes the band 0.18 eV wide at half its height in the cold, and 0.31 eV at 300 K. The two states' parabolas cross 1.4 eV up, which is the classical barrier to capture without light. Any error in DD-RSH-CAM's gap passes into these energies. This capture is at the level (0/−1), 1.71 eV above the valence-band top and 0.85 eV below the conduction-band bottom. That isn't among the levels above, since the state at a charge of 0 misses being stable by 0.08 eV where it comes nearest. In that state, with one unpaired electron and 41% of the atoms' spin on one Ge, it has 1 Ge at 2.53 Å, where Se had 2 Ge at 2.35 Å, and one Ge atom has moved 1.3 Å away from the defect's site."]}, "run_times": {"this_property": ["Our DFT code, r²SCAN DFPT permittivity and Born charges with their ground state (24 atoms, 36 k-points, further k-points of its own for the field's response): 82 s on 16 vCPUs (AMD EPYC).", "Our DFT code, RPA@r²SCAN dielectric matrix at one q-point with its ground state (24 atoms, 2 k-points, 2,573 empty bands, 100 eV screening cutoff): 2.3 min on 16 vCPUs (AMD EPYC).", "Our DFT code, DD-RSH-CAM single point (24 atoms, 20 k-points): 3.2 min on 32 vCPUs (AMD EPYC).", "Our DFT code, DD-RSH-CAM's screened stand-in single point with band energies (24 atoms, 20 k-points, bands at 10 k-points): 7.4 min on 32 vCPUs (AMD EPYC).", "Our DFT code, r²SCAN single point (24 atoms, 16 k-points): 13 s on 4 vCPUs (AMD EPYC).", "Our DFT code, r²SCAN single point (24 atoms, 72 k-points): 9 s on 16 vCPUs (AMD EPYC).", "Our DFT code, r²SCAN single point with band energies, 3 runs (24 atoms, 16 k-points): from 11 s (bands at 36 k-points) to 13 s (bands at 52 k-points) on 16 vCPUs (AMD EPYC), summing to 36 s.", "Our DFT code, r²SCAN single point with band energies (24 atoms, 32 k-points, bands at 4 k-points): 28 s on 4 vCPUs (AMD EPYC).", "Our DFT code, HSE06 single point with band energies (24 atoms, 20 k-points, bands at 10 k-points): 6.6 min on 32 vCPUs (AMD EPYC).", "Our DFT code, r²SCAN DFPT Γ-point phonons, permittivity and Born charges with their ground state (24 atoms, 36 k-points, further k-points of its own for the field's response): 2.3 min on 16 vCPUs (AMD EPYC).", "pydefect, finite-size charge corrections, 14 runs: 2 to 3 s each on 4 vCPUs, summing to 33 s.", "Its runs, timed or not, include those on the perfect crystal, and the semilocal search for the defect's structures."]}}